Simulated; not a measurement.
{"series": "On bare monoclinic ZrO₂(-111), one Zr atom takes one acac after another", "what_changes": "their number", "about": "These values are gathered from the members' own records, and the series may have further members that aren't given here. A pair of members is compared in the methods that have both. The methods disagree on it if two put it in opposite orders, each by more than any stated margin, and it's otherwise too close to tell if one is within that margin. Signs are counted likewise. A percentage is null where the mean size is within the margin. Agreement between methods doesn't show that they're right.", "quantities": [{"quantity": "the energy to take up the last ligand from its acid, in eV", "methods_and_checks": ["A model of a step in thermal atomic layer etching. Materials and reagents are varied systematically, so this pair needn't be a known or workable etch. Each value is the energy of its equation's right side less the left, so a large positive one is a very unfavourable step. What isn't in square brackets is a gas. Each gas is the one written molecule, though some would condense or form dimers, as those of Al and Ga do strongly. Plane-wave PAW DFT, with no zero-point terms. Learned potentials proposed the structures, r²SCAN+rVV10 converged them, and any other method is a single point on those. RPBE has no dispersion term, so can put a state that dispersion binds, as it does a large adsorbed molecule, far too high. This sort missed our check against whether acetylacetone etches oxide powders continuously, a little or not at all, which tests only an order. Over 9 cases, the energy of an atom's whole removal from one flat face in r²SCAN+rVV10 put 7 of 20 like pairs (35%) in the measured order, where the mark was 75% and chance gives 50%. So these energies alone don't tell which oxides an acid etches. No other acid was tested. Split afterwards, 4 of 6 pairs of one valence were right, but only 3 of the other 14. The likely reason is that these energies lack the entropy of the gas that is used up, and so favour a metal that takes more ligands. With two or more ligands on the atom, one search alone can miss a far lower form. "], "members": [{"member": "1", "note": "[surface] + Hacac → [Zr with 1 acac, 1 H]. acac is acetylacetonate.", "r²SCAN+rVV10": -2.66, "HSE06-D3(BJ)": -2.64, "rev-vdW-DF2": -2.25, "RPBE": -0.78, "ωB97M-V": -2.87}, {"member": "2", "note": "[Zr with 1 acac, 1 H] + Hacac → [Zr with 2 acac, 2 H]. With 2 acac, 1 of the surface's own O has changed site. That state's energy includes this, on which the methods can differ much. acac is acetylacetonate. By a learned potential, the surface with 2 acac on its Zr atom and 2 H on its O atoms is metastable by about 0.4 eV. Its own record lists a doubt.", "r²SCAN+rVV10": -2.16, "HSE06-D3(BJ)": -2.27, "rev-vdW-DF2": -1.82, "RPBE": -0.18, "ωB97M-V": -2.33}, {"member": "3", "note": "[Zr with 2 acac, 2 H] + Hacac → [Zr with 3 acac, 3 H]. With 2 acac, 1 of the surface's own O has changed site. That state's energy includes this, on which the methods can differ much. With 3 acac, 1 proton lies under the surface, and no way there was calculated. So that state's energy isn't that of binding on top. acac is acetylacetonate. By a learned potential, the surface with 3 acac on its Zr atom and 3 H on its O atoms is metastable by about 1.4 eV. Its own record lists a doubt.", "r²SCAN+rVV10": -0.67, "HSE06-D3(BJ)": -0.46, "rev-vdW-DF2": -0.44, "RPBE": 0.9, "ωB97M-V": -0.71}, {"member": "4", "note": "[Zr with 3 acac, 3 H] + Hacac → [Zr with 4 acac, 4 H]. With 3 acac, 1 proton lies under the surface, and no way there was calculated. So that state's energy isn't that of binding on top. With 4 acac, 1 proton lies under the surface, and no way there was calculated. So that state's energy isn't that of binding on top. With 4 acac, the Zr atom has moved 4.2 Å from its site, and is already partly removed. acac is acetylacetonate. By a learned potential, the surface with 3 acac on its Zr atom and 3 H on its O atoms is metastable by about 1.4 eV. Its own record lists a doubt.", "r²SCAN+rVV10": -1.12, "HSE06-D3(BJ)": -1.2, "rev-vdW-DF2": -0.97, "ωB97M-V": -1.27}]}]}